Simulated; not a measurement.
{"formula": "BaSi2O5", "space_group": "Pnma", "property": "relaxed structure and ground state", "method": {"name": "LDA", "program": "dft", "in_general": "The crystal is relaxed with density functional theory in a plane-wave PAW code, using LDA, the local density approximation, with spin. DFT starts from a learned potential's guess (PET-MAD or PET-OMat) where that lies near the starting structure, and from the starting structure too where the guess goes far. A few collinear magnetic orders are tried wherever a moment survives, and the relaxation keeps the starting symmetry unless such an order lowers it. All this is at 0 K, for perfectly ordered crystals, without zero-point energy, spin–orbit coupling, a Hubbard U or long-range dispersion forces.", "caveats": ["Its PAW files were made for PBE, and in tests two programs' LDA formation energies typically differed by 0.01 eV per atom, and by 0.02 in oxides."]}, "values": {"volume_Å3_per_atom": 14.37, "density_g_per_cm3": 3.95, "formation_energy_eV_per_atom": -3.255, "band_gap_eV": 4.86, "least_direct_gap_eV": 5.0, "magnetic_order": "none"}, "structure": {"cell": {"a": 13.305, "b": 7.592, "c": 4.553}, "sites": [["Ba", "4c", 0.0427, 0.25, 0.2146], ["Si", "8d", 0.1817, 0.5469, 0.632], ["O", "4c", 0.3427, 0.25, 0.0361], ["O", "8d", 0.084, 0.0408, 0.7615], ["O", "8d", 0.2176, 0.0572, 0.3364]], "relaxed_in": "LDA", "starting_structure": "a measured one from the Crystallography Open Database", "before_relaxation": {"space_group": "Pnma", "cell": {"a": 13.53, "b": 7.69, "c": 4.63}, "sites": [["Ba", "4c", 0.045, 0.25, 0.213], ["Si", "8d", 0.183, 0.55, 0.637], ["O", "4c", 0.348, 0.25, 0.02], ["O", "8d", 0.084, 0.03, 0.772], ["O", "8d", 0.22, 0.06, 0.354]]}}, "measured": ["Measured at an unlisted temperature: a = 13.530 Å, b = 7.690 Å and c = 4.630 Å (Douglass, American Mineralogist 43, 517, 1958; COD 9000082). The relaxed volume is 4.5% smaller. In the measured cell, the relaxed fractional coordinates put every atom within 0.11 Å of its measured place."], "notes_on_the_results": {"notes": ["Relaxed BaSi₂O₅: space group Pnma, 32 atoms in the primitive cell, 14.37 Å³ per atom, 3.95 g/cm³", "Neighbours: Ba has 9 O at 2.66 to 3.00 Å. Si has 4 O (1 at 1.57, 2 at 1.63 and 1 at 1.64 Å) [SiO₄ tetrahedron, angles 105 to 119°]. O1 has 2 Si at 1.64 Å (141° apart) and 1 Ba at 2.89 Å. O2 has 1 Si at 1.57 Å and 3 Ba (1 at 2.66, 1 at 2.78 and 1 at 3.00 Å). O3 has 2 Si at 1.63 Å (133° apart) and 1 Ba at 2.80 Å. The shortest Si–Si distance is 3.00 Å and Ba–Si 3.43 Å.", "DFT ends in this structure both from the starting structure and from a learned potential's guess.", "Formation energy: −3.255 eV per atom, from bcc Ba (space group Im-3m), Si (space group Fd-3m) and O₂ molecules.", "Magnetism: no moments survive from a start with parallel spins.", "Band gap (LDA): 4.86 eV, indirect, from a point near k = (0.08, 0.45, 0.02) to Γ. The least direct gap is 5.00 eV, at Γ. Here k is in the reciprocal axes of the conventional cell."]}, "run_times": {"this_calculation": ["The learned potential PET-MAD, first guess at the structure, which DFT may not use (32 atoms): 14 s on 4 vCPUs (AMD EPYC).", "LDA single point, 2 runs (32 atoms, 24 k-points, spin-polarised): 21 s each on 4 vCPUs (AMD EPYC).", "LDA single point (32 atoms, 120 k-points): 8 s on 16 vCPUs (AMD EPYC).", "LDA relaxation (32 atoms, 24 k-points, 8 steps): 10 s on 16 vCPUs (Intel Xeon).", "LDA relaxation (32 atoms, 12 k-points, 6 steps): 13 s on 4 vCPUs (AMD EPYC).", "LDA single point with band energies (32 atoms, 24 k-points, bands at 45 k-points): 7 s on 16 vCPUs (AMD EPYC).", "LDA single point with band energies, 2 runs (32 atoms, 24 k-points): 10 s (bands at 8 k-points) and 12 s (bands at 7 k-points) on 4 vCPUs (AMD EPYC).", "Together these used 13 vCPU-minutes."]}}